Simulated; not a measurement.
{"material": "amorphous Si₄₅N₃₀C₂₅ at 2.381 g/cm³", "nominal_atomic_percent": {"C": 25.0, "N": 30.0, "Si": 45.0}, "how_its_cells_were_made": "Learned potentials (NEPs) cooled 6 melts of about 100 atoms (starting temperature 3500 to 4100 K) at 7.8 to 36 K/ps, at the stated density. Of several coolings of each, the amorphous one of lowest energy was annealed by the learned potential PET-MAD. The amorphous ones were 1 from NEP89 and 5 from the NEP fitted to PBEsol. VASP, in r²SCAN+rVV10 without spin, then relaxed each glass's atoms at 0 K. Springs hindered gas molecules from forming while it was hot. The density is an input. So fast a quench leaves far more dangling bonds than a real film has, and the composition may really crystallise or unmix.", "cells": 6, "density": {"method": "It's an input.", "g_per_cm3": 2.38}, "pressure": {"method": "The static pressure at that density, in r²SCAN+rVV10 by our DFT code.", "known_error": "It was within 1.5 GPa of VASP's in 19 films. It depends on the quench, and isn't a prediction of a deposited film's stress.", "gpa": -9.7}, "thermal_conductivity": {"method": "Calculated by the harmonic theory of Allen and Feldman, in r²SCAN+rVV10 without spin, by our plane-wave PAW DFT code. That relaxed each cell's atoms again at its volume, to 0.003 eV/Å, and found its force constants by perturbation theory, at 500 eV and the k-point (¼, ¼, ¼). They were interpolated to 4×4×4 wavevectors, with the long-ranged forces of the Born charges. Those forces are left out in cells 1, 2 and 6, where the filled and empty levels at that k-point, which may be a defect's, lie within 0.5 eV, and the levels there are smeared by 0.05 eV. A mode's diffusivity sums its couplings to the others by the heat flux, and we gave that sum's delta function a Gaussian's standard deviation of 1.6 to 1.7 meV, which is four spacings of the lower half of the modes. The modes have Bose–Einstein statistics, and the structure is frozen at every temperature. Anharmonicity, the long free paths of sound waves, any electrons' heat and a film's interfaces are left out.", "known_error": "It failed its check, and can read far too low. For 17 films of silicon nitride, silicon and carbon at room temperature, it gave a median 0.7 of the measured value, and 0.4 to 1.0 for eight in ten. It told them apart no better than one constant does. Hydrogenated silicon came out at a third of the measured value, and a bulk diamond-like carbon at under a tenth. Three carbon films read 0.8 to 1.5 at room temperature, and 0.4 to 0.9 at 100 K.", "numerical_tests": "In tests on ten networks' cells, more k-points moved the value at 300 K by 1% or less, and the Born charges' forces by up to 3%. Twice the atoms raised silicon's by 11%. VASP's force constants, with our own sum, agreed within about 1% in one cell.", "cautions": ["Some of these results are doubtful; see the notes after them."], "at_300_k_w_per_m_k": 1.11, "its_standard_error_over_the_cells": 0.03, "by_cell_at_300_k_w_per_m_k": {"1": 0.975, "2": 1.16, "3": 1.15, "4": 1.16, "5": 1.16, "6": 1.06}, "thermal_diffusivity_at_300_k_mm2_per_s": 0.623, "by_temperature_w_per_m_k": {"100 K": 0.442, "150 K": 0.696, "200 K": 0.882, "250 K": 1.01, "300 K": 1.11, "400 K": 1.23, "500 K": 1.3, "600 K": 1.34}, "notes_on_the_results": {"cautions": ["In cell 1, some interpolated modes away from Γ are imaginary, and are left out.", "In cell 2, halving or doubling the Gaussian changes the value at 300 K by 10%.", "In every cell, halving or doubling the Gaussian changes the value at 100 K by 14 to 23%."]}}, "minimum_thermal_conductivity": {"method": "Cahill and Pohl's formula, for comparison, with the speeds of sound from Voigt's averages of VASP's r²SCAN+rVV10 elastic constants. For those a learned potential proposed how the ions follow a strain.", "known_error": "For 17 films, the value at 300 K was a median 0.75 of the measured one, and 0.55 to 1.5 for eight in ten. It told them apart no better than one constant does.", "longitudinal_and_transverse_speeds_km_per_s": [9.23, 5.86], "at_300_k_w_per_m_k": 1.4, "at_high_temperature_w_per_m_k": 2.0}, "thermodynamics": {"method": "Our harmonic sums over the same r²SCAN+rVV10 modes of our DFT code, at constant volume.", "known_error": "They weren't checked against measurements. They leave out anharmonicity, expansion, the glass transition and the configurational entropy.", "heat_capacity_j_per_g_k": {"100 K": 0.177, "150 K": 0.346, "200 K": 0.504, "250 K": 0.639, "300 K": 0.749, "400 K": 0.907, "500 K": 1.01, "600 K": 1.07}, "vibrational_entropy_at_300_k_j_per_k_and_mole_of_atoms": 11.0, "zero_point_energy_mev_per_atom": 101.0}, "vibrations": {"method": "Our sums over the same harmonic r²SCAN+rVV10 modes and Allen–Feldman diffusivities of our DFT code, with the cells pooled. A participation ratio is 1 where all atoms share a mode's energy equally.", "known_error": "They weren't checked against measurements. In four cells of various glasses, VASP's wavenumbers agreed within about 5 cm⁻¹ (root mean square). So small a cell describes the lowest band poorly, and overstates a localised mode's participation ratio.", "columns": ["per cent of the modes", "their mean diffusivity in mm²/s", "per cent of the conductivity at 300 K", "their mean participation ratio at Γ", "per cent of the infrared intensity at Γ, by the Born charges of cells 3, 4 and 5"], "by_wavenumber_per_cm": {"0 to 100": [0.9, 3.552, 8.9, 0.06, 0.0], "100 to 200": [6.8, 1.196, 21.1, 0.4, 0.4], "200 to 300": [13.0, 0.783, 24.2, 0.47, 1.0], "300 to 400": [15.4, 0.649, 21.5, 0.45, 2.1], "400 to 500": [12.5, 0.494, 11.6, 0.45, 5.3], "500 to 600": [10.8, 0.365, 6.2, 0.4, 8.4], "600 to 700": [10.0, 0.206, 2.6, 0.29, 17.2], "700 to 800": [10.7, 0.172, 1.9, 0.23, 29.5], "800 to 900": [9.5, 0.177, 1.3, 0.19, 19.1], "900 to 1000": [6.4, 0.158, 0.6, 0.14, 11.4], "1000 to 1100": [2.4, 0.081, 0.1, 0.06, 3.2], "1100 to 1200": [0.7, 0.028, 0.0, 0.03, 1.2], "1200 to 1300": [0.2, 0.018, 0.0, 0.02, 1.0], "1300 to 1400": [0.2, 0.0, 0.0, 0.02, 0.0], "1400 to 1500": [0.1, 0.001, 0.0, 0.02, 0.1], "1500 to 1600": [0.2, 0.004, 0.0, 0.02, 0.0], "1600 to 1700": [0.1, 0.016, 0.0, 0.04, 0.0], "1700 to 1800": [0.1, 0.01, 0.0, 0.03, 0.0]}}, "dielectric_response": {"method": "Perturbation theory in r²SCAN+rVV10 by our DFT code, on a shifted 2×2×2 mesh, with the ions' part from the harmonic modes at Γ. One soft mode can dominate that part in a cell, so these are medians over cells 3, 4 and 5.", "known_error": "These weren't checked against measurements, and defect levels in a quenched cell's gap can inflate them. In 16 cells the electronic constant was a median 7% above that of a method in VASP, and the static one 11%.", "electronic_dielectric_constant": 5.04, "static_dielectric_constant": 8.71, "mean_born_charges_e": {"C": -2.14, "N": -2.58, "Si": 2.91}}, "notes_on_the_results": {"remarks": ["The cells that count have small voids, as 3% of their volume lies over 2.5 Å from any atom."]}, "run_times": ["r²SCAN+rVV10 relaxation, perturbation theory and Allen–Feldman sums in our DFT code, 3 runs (100 atoms): 520 to 816 s each on 16 vCPUs (AMD EPYC).", "r²SCAN+rVV10 relaxation, perturbation theory with a field and Allen–Feldman sums in our DFT code, 3 runs (100 atoms): 593 to 616 s each on 16 vCPUs (AMD EPYC)."]}